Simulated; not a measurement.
{"material": "P4/mmm MnAl(201) on I4/m Ti₅Te₄(110)", "family": "joints between two conductors", "design": {"substrate": "Ti5Te4", "film": "MnAl", "fit": 1}, "method": "One abrupt interface between two stoichiometric slabs in vacuum, at 0 K, with the film strained to the substrate. Indices are on the axes of each space group's standard setting. Each crystal was relaxed beforehand in r²SCAN+rVV10 in VASP. The learned potential PET-MAD ranked its faces and endings, and with D3 chose the arrangement, and but for magnetic metals and some other magnets set the film's thinning and inner displacements and each slab's far face, which DFT holds as they are. r²SCAN+rVV10 in our DFT code (PAW, 480 eV, dipole correction) relaxed up to 6 Å on each side of the interface, and the same atoms of each slab alone, for up to three pairs of endings. The values are those of the pair with the highest work of separation less the cost of its two cuts, which is the potential's less what the bare slabs gain in DFT.", "check_against_measurements": {"summary": "The works were compared with published values for 30 pairs. The 6 pairs of solid elements, whose values rest on estimated surface energies, were 0.27 J/m² off (root mean square), but the 24 of a metal on a carbide, nitride or boride, mostly measured as liquid drops and then raised by 28% (the median by which the solid metals' calculated surface energies exceed their liquids' measured surface tensions), were 1.3 J/m² too high on average, and their differences hardly beat predicting none (1.15 against 1.26 J/m²). The work functions of 41 faces, nearly all of elements, were 0.31 eV off, and 0.11 eV too low on average. Works between other compounds, and the distance, are unchecked. About a fifth of the library was added after this comparison: most of its magnets, ordered alloys and semimetals, every crystal of over 24 atoms, and those with Pr, Nd or a noble gas.", "properties": {"work of separation": {"bar": "missed, with an error in a change of 1.18 J/m², against a bar of 0.45 and 1.44 for predicting no change", "least_change_taken_as_resolved": "1.45 J/m²"}, "contact potential": {"bar": "missed, with an error in a change of 0.41 eV, against a bar of 0.30 and 0.82 for predicting no change", "least_change_taken_as_resolved": "0.45 eV"}}}, "warnings": ["r²SCAN often makes a magnetic metal's moments too large, as it may MnAl's.", "Nothing tests how far the two crystals would react in time, or whether this interface could be grown. Other faces, endings or oxygen contents can give very different values."], "caution": "Some of these results are doubtful; see the notes after them.", "substrate": {"formula": "Ti5Te4", "space_group": "I4/m", "lattice_lengths_A": [10.152, 10.152, 3.738], "face": "(110)", "cells_in_the_ending": 1, "outer_planes_before_relaxing": "TiTe, Te at 0.8 Å, Ti at 2.0 Å, Ti at 2.4 Å", "on_the_relaxed_bare_face": "each element's outermost atom lies at a depth of 0.0 Å for Te and 0.6 Å for Ti", "bare_work_function_eV": 3.81}, "film": {"formula": "MnAl", "space_group": "P4/mmm", "lattice_lengths_A": [2.79, 2.79, 3.52], "face": "(201)", "cells_in_the_ending": 1, "outer_planes_before_relaxing": "Mn, Al at 0.6 Å, Mn at 1.3 Å, Al at 1.9 Å", "on_the_relaxed_bare_face": "each element's outermost atom lies at a depth of 0.0 Å for Mn and 0.6 Å for Al", "note": "The lattice lengths are the unstrained crystal's, and the bare levels the strained film's.", "bare_work_function_eV": 4.26}, "fit": "5 cells of MnAl(201) on 4 of Ti₅Te₄(110), with [10-2] along [001], in 107.3 Å² and 162 atoms; the film is strained by +2.9% and −1.3% in the plane and −0.9% along its normal", "values": {"work_of_separation_J_per_m2": 1.15, "shortest_distance_across_A": 2.38, "contact_potential_eV": 0.44}, "standard_errors": {}, "definitions": {"work_of_separation_J_per_m2": "The energy to part the interface into two relaxed slabs, with the film still strained.", "shortest_distance_across_A": "The shortest distance between an atom of the substrate and one of the film.", "contact_potential_eV": "The film's work function less the substrate's, on the bare faces that join."}, "search": ["the learned potential PET-MAD, with D3's dispersion, relaxed 32 placings of 2 pairs of endings, and has a work of separation of 1.94 J/m² for this one", "Ti₅Te₄ ends, before relaxing and in one cell of its face, in TiTe, Te at 0.8 Å, Ti at 2.0 Å, Ti at 2.4 Å", "MnAl ends, before relaxing and in one cell of its face, in Mn, Al at 0.6 Å, Mn at 1.3 Å, Al at 1.9 Å", "MnAl's (201) is (221) on the fcc-like axes that are often used for it", "the potential has no spin, and was given Cr in place of Mn", "in the search, magnetic MnAl kept its bulk's structure throughout"], "other_endings": ["in the same DFT with MnAl ending in Al, Mn at 0.6 Å, Al at 1.3 Å, Mn at 1.9 Å, which ranks 0.08 J/m² behind: contact potential +0.60 eV and work of separation 1.10 J/m², with a bare work function of 4.42 eV for MnAl and Al–Ti nearest across (its joined cell's furthest atom, of Ti, moved 0.39 Å; less sure, for an unsettled relaxation)"], "bonding": "shortest distance across 2.38 Å (Mn–Ti, the film's atom first); contacts within 1.17 times their covalent radii and 0.7 Å of both atoms' shortest: Mn–Ti 8.4 per nm² at 2.38–3.15 Å, Mn–Te 5.6 per nm² at 2.55–3.08 Å, Al–Ti 2.8 per nm² at 2.76–3.19 Å, Al–Te 1.9 per nm² at 2.93–3.00 Å", "magnetism": ["bulk MnAl is antiferromagnetic, with 3.1 µB on Mn, which came lowest from 6 collinear starts in VASP's r²SCAN before it was relaxed, by 30 meV for each magnetic atom; longer and non-collinear orders weren't tried, and the real crystal's may differ", "in our DFT code's spheres, which differ from VASP's, its magnetic atoms nearest the interface have 3.0 to 3.9 µB on Mn, against 3.9 µB on Mn at the bare face; inside the slab they have 3.2 µB on Mn", "MnAl's cells are counted as magnetic ones, and its slab's moments needn't cancel", "with spins started as in the bulk, the joined cell has 15.9 µB, and its parts 19.2"], "moments_of_the_structures_atoms_bohr_magnetons": [0.01, -0.82, 0.01, -0.25, -0.09, 0.38, -0.01, 0.57, -0.01, 0.01, -0.71, -0.0, -0.46, -0.03, 0.71, -0.01, 1.19, -0.02, 0.01, -0.81, 0.01, -0.33, -0.09, 0.44, -0.01, 0.55, -0.01, 0.0, -0.68, 0.0, -0.69, 0.01, 0.65, 0.01, -0.72, -0.01, 0.01, -0.82, 0.01, -0.33, -0.07, 0.4, -0.0, 0.56, -0.02, 0.01, 0.67, -0.01, -0.67, 0.08, 0.65, -0.0, -0.94, -0.01, 0.01, -0.83, 0.01, -0.38, -0.09, 0.38, -0.0, 0.55, -0.01, 0.0, -0.3, 0.0, -0.43, -0.09, 0.64, 0.0, 1.04, -0.04, -0.03, 3.63, -0.04, -3.28, -0.01, 3.16, -0.0, -3.14, -0.0, 3.19, 0.0, -3.12, -0.01, 3.18, -0.0, -3.66, -0.02, 3.58, -0.02, 3.63, -0.04, -3.27, -0.01, 3.15, -0.0, -3.16, -0.0, 3.19, -0.0, -3.09, -0.01, 3.18, -0.01, -3.63, -0.0, 3.02, -0.03, 3.63, -0.04, -3.27, -0.01, 3.16, -0.0, -3.14, 0.0, 3.2, 0.0, -3.08, -0.01, 3.27, 0.01, -3.7, -0.01, 3.87, -0.03, 3.63, -0.04, -3.27, -0.01, 3.16, -0.0, -3.17, -0.0, 3.19, 0.0, -3.12, 0.0, 3.11, -0.0, -3.42, -0.05, 3.13, -0.03, 3.63, -0.04, -3.27, -0.01, 3.16, -0.0, -3.17, -0.0, 3.22, 0.0, -3.13, -0.0, 3.18, -0.0, -3.58, -0.0, 3.62], "structure": {"cell_A": [[-7.475, 0.0, 0.0], [0.0, -14.357, 0.0], [0.0, 0.0, 38.4]], "symbols": "Te Ti Te Ti Ti Ti Te Ti Te Te Ti Te Ti Ti Ti Te Ti Te Te Ti Te Ti Ti Ti Te Ti Te Te Ti Te Ti Ti Ti Te Ti Te Te Ti Te Ti Ti Ti Te Ti Te Te Ti Te Ti Ti Ti Te Ti Te Te Ti Te Ti Ti Ti Te Ti Te Te Ti Te Ti Ti Ti Te Ti Te Al Mn Al Mn Al Mn Al Mn Al Mn Al Mn Al Mn Al Mn Al Mn Al Mn Al Mn Al Mn Al Mn Al Mn Al Mn Al Mn Al Mn Al Mn Al Mn Al Mn Al Mn Al Mn Al Mn Al Mn Al Mn Al Mn Al Mn Al Mn Al Mn Al Mn Al Mn Al Mn Al Mn Al Mn Al Mn Al Mn Al Mn Al Mn Al Mn Al Mn Al Mn Al Mn Al Mn Al Mn Al Mn", "substrate_atoms": 72, "positions_from_the_learned_potential_A": [[-3.74, -1.58, 6.87], [-3.74, -6.8, 7.39], [-1.87, -4.78, 7.65], [-1.87, -2.29, 8.84], [-5.61, -7.21, 9.36], [-3.74, -4.96, 9.73], [-3.74, -2.45, 10.9], [-1.87, -0.45, 11.52], [-1.87, -5.59, 11.72], [-1.87, -1.59, 14.05], [-1.87, -6.72, 14.25], [-3.72, -4.76, 14.84], [-3.77, -2.25, 16.0], [-3.76, -7.16, 16.52], [-2.0, -5.0, 16.99], [-1.96, -2.4, 18.03], [-3.98, -0.99, 20.03], [-3.87, -5.59, 19.08], [-1.87, -8.76, 6.87], [-1.87, -13.97, 7.39], [-0.0, -11.96, 7.65], [-7.47, -9.47, 8.84], [-3.74, -0.04, 9.36], [-1.87, -12.14, 9.73], [-1.87, -9.63, 10.9], [-0.0, -7.63, 11.52], [0.0, -12.77, 11.72], [-7.48, -8.77, 14.05], [-0.0, -13.9, 14.25], [-1.84, -11.91, 14.92], [-1.87, -9.35, 16.03], [-1.91, -0.02, 16.41], [-7.23, -12.14, 16.9], [-7.37, -9.61, 18.06], [-1.83, -7.64, 18.76], [-1.93, -12.59, 18.52], [-0.0, -1.58, 6.87], [-0.0, -6.8, 7.39], [-5.61, -4.78, 7.65], [-5.61, -2.29, 8.84], [-1.87, -7.21, 9.36], [-7.47, -4.96, 9.73], [-0.0, -2.45, 10.9], [-5.61, -0.45, 11.52], [-5.61, -5.59, 11.72], [-5.61, -1.59, 14.05], [-5.61, -6.72, 14.25], [-0.02, -4.76, 14.95], [-0.01, -2.19, 16.03], [-7.41, -7.23, 16.46], [-5.49, -4.88, 16.91], [-5.63, -2.37, 18.07], [-0.2, -0.35, 18.69], [-7.38, -5.58, 18.71], [-5.61, -8.76, 6.87], [-5.61, -13.97, 7.39], [-3.74, -11.96, 7.65], [-3.74, -9.47, 8.84], [-0.0, -0.04, 9.36], [-5.61, -12.14, 9.73], [-5.61, -9.63, 10.9], [-3.74, -7.63, 11.52], [-3.74, -12.77, 11.72], [-3.74, -8.77, 14.05], [-3.74, -13.9, 14.25], [-5.62, -11.92, 14.71], [-5.56, -9.45, 15.99], [-5.6, -14.31, 16.43], [-3.93, -12.02, 16.8], [-3.74, -9.59, 18.12], [-5.51, -7.81, 19.3], [-5.39, -12.93, 18.98], [-3.03, -6.74, 31.53], [-5.15, -5.31, 30.89], [-7.28, -6.74, 30.25], [-1.92, -5.31, 29.6], [-4.05, -6.74, 28.96], [-6.17, -5.31, 28.32], [-0.82, -6.74, 27.67], [-2.94, -5.31, 27.03], [-5.06, -6.74, 26.39], [-7.18, -5.31, 25.75], [-1.83, -6.74, 25.1], [-3.95, -5.31, 24.46], [-6.07, -6.74, 23.82], [-0.72, -5.31, 23.18], [-2.84, -6.74, 22.53], [-4.97, -5.31, 21.89], [-7.09, -6.74, 21.25], [-1.74, -5.31, 20.6], [-3.03, -9.62, 31.53], [-5.15, -8.18, 30.89], [-7.28, -9.62, 30.25], [-1.92, -8.18, 29.6], [-4.05, -9.62, 28.96], [-6.17, -8.18, 28.32], [-0.82, -9.62, 27.67], [-2.94, -8.18, 27.03], [-5.06, -9.62, 26.39], [-7.18, -8.18, 25.75], [-1.83, -9.62, 25.1], [-3.95, -8.18, 24.46], [-6.07, -9.62, 23.82], [-0.72, -8.18, 23.18], [-2.84, -9.62, 22.53], [-4.97, -8.18, 21.89], [-7.09, -9.62, 21.25], [-1.74, -8.18, 20.6], [-3.03, -12.49, 31.53], [-5.15, -11.05, 30.89], [-7.28, -12.49, 30.25], [-1.92, -11.05, 29.6], [-4.05, -12.49, 28.96], [-6.17, -11.05, 28.32], [-0.82, -12.49, 27.67], [-2.94, -11.05, 27.03], [-5.06, -12.49, 26.39], [-7.18, -11.05, 25.75], [-1.83, -12.49, 25.1], [-3.95, -11.05, 24.46], [-6.07, -12.49, 23.82], [-0.72, -11.05, 23.18], [-2.84, -12.49, 22.53], [-4.97, -11.05, 21.89], [-7.09, -12.49, 21.25], [-1.74, -11.05, 20.6], [-3.03, -1.0, 31.53], [-5.15, -13.92, 30.89], [-7.28, -1.0, 30.25], [-1.92, -13.92, 29.6], [-4.05, -1.0, 28.96], [-6.17, -13.92, 28.32], [-0.82, -1.0, 27.67], [-2.94, -13.92, 27.03], [-5.06, -1.0, 26.39], [-7.18, -13.92, 25.75], [-1.83, -1.0, 25.1], [-3.95, -13.92, 24.46], [-6.07, -1.0, 23.82], [-0.72, -13.92, 23.18], [-2.84, -1.0, 22.53], [-4.97, -13.92, 21.89], [-7.09, -1.0, 21.25], [-1.74, -13.92, 20.6], [-3.03, -3.87, 31.53], [-5.15, -2.44, 30.89], [-7.28, -3.87, 30.25], [-1.92, -2.44, 29.6], [-4.05, -3.87, 28.96], [-6.17, -2.44, 28.32], [-0.82, -3.87, 27.67], [-2.94, -2.44, 27.03], [-5.06, -3.87, 26.39], [-7.18, -2.44, 25.75], [-1.83, -3.87, 25.1], [-3.95, -2.44, 24.46], [-6.07, -3.87, 23.82], [-0.72, -2.44, 23.18], [-2.84, -3.87, 22.53], [-4.97, -2.44, 21.89], [-7.09, -3.87, 21.25], [-1.74, -2.44, 20.6]], "relaxed_positions_A": [[-3.74, -1.58, 6.87], [-3.74, -6.8, 7.39], [-1.87, -4.78, 7.65], [-1.87, -2.29, 8.84], [-5.61, -7.21, 9.36], [-3.74, -4.96, 9.73], [-3.74, -2.45, 10.9], [-1.87, -0.45, 11.52], [-1.87, -5.59, 11.72], [-1.87, -1.59, 14.05], [-1.87, -6.72, 14.25], [-3.73, -4.75, 14.85], [-3.73, -2.22, 16.01], [-3.75, -7.19, 16.5], [-1.98, -5.04, 16.95], [-1.98, -2.46, 18.11], [-4.02, -0.83, 19.71], [-3.8, -5.75, 19.01], [-1.87, -8.76, 6.87], [-1.87, -13.97, 7.39], [-0.0, -11.96, 7.65], [-7.47, -9.47, 8.84], [-3.74, -0.04, 9.36], [-1.87, -12.14, 9.73], [-1.87, -9.63, 10.9], [0.0, -7.63, 11.52], [0.0, -12.77, 11.72], [-7.48, -8.77, 14.05], [0.0, -13.9, 14.25], [-1.87, -11.94, 14.95], [-1.9, -9.35, 16.03], [-1.91, -0.06, 16.47], [-7.35, -12.26, 16.93], [-7.44, -9.72, 18.01], [-1.69, -7.68, 18.8], [-1.96, -12.82, 18.76], [-0.0, -1.58, 6.87], [-0.0, -6.8, 7.39], [-5.61, -4.78, 7.65], [-5.61, -2.29, 8.84], [-1.87, -7.21, 9.36], [-7.47, -4.96, 9.73], [-0.0, -2.45, 10.9], [-5.61, -0.45, 11.52], [-5.61, -5.59, 11.72], [-5.61, -1.59, 14.05], [-5.61, -6.72, 14.25], [-0.0, -4.76, 14.97], [-0.05, -2.16, 16.06], [-7.39, -7.24, 16.5], [-5.5, -4.99, 16.93], [-5.61, -2.44, 18.06], [-0.09, -0.52, 18.8], [-7.42, -5.51, 18.79], [-5.61, -8.76, 6.87], [-5.61, -13.97, 7.39], [-3.74, -11.96, 7.65], [-3.74, -9.47, 8.84], [-0.0, -0.04, 9.36], [-5.61, -12.14, 9.73], [-5.61, -9.63, 10.9], [-3.74, -7.63, 11.52], [-3.74, -12.77, 11.72], [-3.74, -8.77, 14.05], [-3.74, -13.9, 14.25], [-5.6, -11.92, 14.83], [-5.56, -9.41, 16.02], [-5.6, -14.36, 16.47], [-3.85, -12.11, 16.91], [-3.73, -9.57, 18.16], [-5.76, -7.77, 19.02], [-5.53, -12.88, 18.98], [-2.84, -6.76, 31.8], [-4.97, -5.33, 31.16], [-7.09, -6.76, 30.52], [-1.74, -5.33, 29.88], [-3.86, -6.76, 29.23], [-5.98, -5.33, 28.59], [-0.63, -6.76, 27.95], [-2.75, -5.33, 27.3], [-4.87, -6.76, 26.66], [-6.99, -5.34, 25.96], [-1.68, -6.75, 25.37], [-3.82, -5.3, 24.72], [-5.89, -6.77, 23.98], [-0.58, -5.36, 23.38], [-2.77, -6.73, 22.89], [-4.81, -5.35, 21.89], [-7.04, -6.84, 21.45], [-1.8, -5.44, 20.82], [-2.84, -9.63, 31.8], [-4.97, -8.2, 31.16], [-7.09, -9.63, 30.52], [-1.74, -8.2, 29.88], [-3.86, -9.63, 29.23], [-5.98, -8.2, 28.59], [-0.63, -9.63, 27.95], [-2.75, -8.2, 27.3], [-4.87, -9.63, 26.66], [-6.99, -8.2, 25.98], [-1.68, -9.65, 25.38], [-3.82, -8.21, 24.73], [-5.9, -9.62, 23.98], [-0.59, -8.22, 23.47], [-2.79, -9.67, 22.89], [-4.77, -8.2, 21.88], [-7.01, -9.57, 21.33], [-1.81, -8.2, 21.11], [-2.84, -12.51, 31.8], [-4.97, -11.07, 31.16], [-7.09, -12.51, 30.52], [-1.74, -11.07, 29.88], [-3.86, -12.51, 29.23], [-5.98, -11.07, 28.59], [-0.63, -12.51, 27.95], [-2.75, -11.07, 27.3], [-4.87, -12.51, 26.66], [-6.99, -11.07, 25.96], [-1.68, -12.5, 25.35], [-3.84, -11.09, 24.74], [-5.91, -12.51, 24.0], [-0.58, -11.04, 23.37], [-2.74, -12.5, 22.82], [-4.85, -11.06, 21.95], [-7.05, -12.5, 21.46], [-1.86, -10.93, 20.79], [-2.84, -1.02, 31.8], [-4.97, -13.94, 31.16], [-7.09, -1.02, 30.52], [-1.74, -13.94, 29.88], [-3.86, -1.02, 29.23], [-5.98, -13.94, 28.59], [-0.63, -1.02, 27.95], [-2.75, -13.94, 27.3], [-4.87, -1.02, 26.66], [-7.0, -13.95, 25.97], [-1.68, -1.02, 25.36], [-3.81, -13.94, 24.72], [-5.89, -1.03, 23.99], [-0.57, -13.95, 23.43], [-2.76, -1.02, 22.76], [-4.78, -13.91, 21.98], [-6.93, -1.04, 21.44], [-1.6, -13.98, 21.0], [-2.84, -3.89, 31.8], [-4.97, -2.46, 31.16], [-7.09, -3.89, 30.52], [-1.74, -2.46, 29.88], [-3.86, -3.89, 29.23], [-5.98, -2.46, 28.59], [-0.63, -3.89, 27.95], [-2.75, -2.46, 27.3], [-4.87, -3.89, 26.66], [-7.0, -2.45, 25.97], [-1.67, -3.9, 25.34], [-3.8, -2.45, 24.7], [-5.91, -3.89, 23.99], [-0.59, -2.43, 23.4], [-2.72, -3.88, 22.77], [-4.77, -2.46, 21.91], [-7.04, -3.89, 21.45], [-1.64, -2.38, 20.81]], "largest_force_eV_per_A": 0.176}, "notes_on_the_results": {"warnings": ["The MnAl that is made as a ferromagnet has extra Mn (Fang et al., Sci. Rep. 8, 2525), which this crystal lacks.", "Relaxation hadn't settled in the joined cell (0.18 eV/Å)."]}, "run_times": ["structure search with the learned potential PET-MAD and D3 (162 atoms): 191 s on 16 vCPUs (Intel Xeon).", "r²SCAN+rVV10 relaxation of a slab in our DFT code, 9 runs (72 to 162 atoms): 121 to 4,801 s each on 16 vCPUs (AMD EPYC, Intel Xeon).", "r²SCAN+rVV10 single point of a slab in our DFT code, 2 runs (162 atoms): 727 to 821 s each on 60 vCPUs (AMD EPYC).", "r²SCAN+rVV10 single point of a slab in our DFT code, 3 runs (72 to 90 atoms): 27 to 62 s each on 16 vCPUs (AMD EPYC, Intel Xeon)."]}